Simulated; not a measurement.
{"formula": "V6GaAl5", "space_group": "Immm", "property": "Bader charges", "method": {"name": "r²SCAN, with Bader's analysis of the density", "program": "our DFT code", "known_error": "In our tests on over 100 crystals, our DFT code's and VASP's mean charges of an element differed by 0.01 e in the median, and by about 0.3 e at most, in perchlorates, where our DFT code's match a calculation with all the electrons."}, "notes": ["Sites are numbered by element in the order of the structure's list, and are given only where an element's atoms differ by 0.05 e or more.", "A Bader charge is not an oxidation state: in a salt it's usually smaller, and in an alloy it also counts how the atoms share the space.", "Our own script averages the atoms' charges, and gives any maximum of the density on a bond between two like atoms of a non-metal or metalloid to those atoms.", "Electrons between the atoms, as in an electride, count as an atom's unless the density has a maximum there.", "The remaining notes are on the crystal's structure and ground state.", "r²SCAN can give a metal moments that are too large, or that the real one lacks, and can choose the wrong order.", "r²SCAN's large moments on V made several metals' volumes over 5% too large in our tests."], "values": {"mean_charges_e": {"V": 0.3, "Ga": -1.18, "Al": -0.13}, "charges_of_unlike_sites_e": {"Al1": -0.23, "Al2": 0.01, "Al3": -0.21}, "mean_basin_volumes_Å3": {"V": 13.4, "Ga": 19.1, "Al": 14.8}}, "structure": {"cell": {"a": 4.097, "b": 8.102, "c": 10.456}, "sites": [["V", "4g", 0, 0.2492, 0], ["V", "8l", 0, 0.2507, 0.333], ["Ga", "2b", 0, 0.5, 0.5], ["Al", "2c", 0.5, 0.5, 0], ["Al", "4i", 0, 0, 0.168], ["Al", "4j", 0.5, 0, 0.335]], "relaxed_in": "r²SCAN", "starting_structure": "a calculated one from the Alexandria database"}, "ground_state": {"method": "r²SCAN", "program": "our DFT code", "energy_above_hull_meV_per_atom": 35, "magnetic_order": "antiferromagnetic"}, "run_times": {"this_property": ["Our DFT code, r²SCAN single point with Bader charges (12 atoms, 540 k-points, spin-polarised): 43 s on 16 vCPUs (AMD EPYC)."]}}